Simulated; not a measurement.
{"formula": "RbKPdS2", "space_group": "Imm2", "property": "band gap", "method": {"name": "HSE06, without phonons or spin–orbit coupling, but for the values that name the coupling", "program": "dft", "known_error": "In our tests on nine compounds of Pd, Pt or Ir without moments, none an oxide, fluoride or chloride, HSE06 missed the measured gap by 0.3 eV on average, either way."}, "notes": ["HSE06's band edges were sought on its k-mesh, at points where the ground state's bands lie at or near their edges, and where its own levels pointed to a narrower gap. So a place that symmetry doesn't fix is usually taken from those bands, and is only rough.", "Coordinates of k are in the reciprocal axes of the conventional cell."], "structure": {"cell": {"a": 3.62, "b": 7.207, "c": 9.52}, "sites": [["Rb", "2a", 0, 0, 0], ["K", "2a", 0, 0, 0.382], ["Pd", "2b", 0, 0.5, 0.1892], ["S", "4d", 0, 0.2145, 0.6897]], "relaxed_in": "r²SCAN+rVV10", "starting_structure": "a calculated one from the Open Quantum Materials Database"}, "values": {"band_gap_eV": 2.26, "gap_type": "indirect", "valence_top_at": "near k = (0.48, 0, 0)", "conduction_bottom_at": "near k = (0.26, 0.51, 0)", "least_direct_gap_eV": 2.85, "least_direct_gap_at": "near k = (0.24, 0.49, 0)", "band_gap_with_spin_orbit_eV": 2.25}, "ground_state": {"method": "r²SCAN+rVV10", "program": "dft", "energy_above_hull_meV_per_atom": 7, "band_gap_eV": 1.32, "magnetic_order": "none"}, "notes_on_the_results": {"notes": ["The gap with spin–orbit coupling is HSE06's, less the 0.01 eV that the coupling takes from the gap in r²SCAN on this structure."]}, "run_times": {"this_property": ["HSE06 single point with band energies (5 atoms, 135 k-points, bands at 9 k-points): 18 s on 16 vCPUs (AMD EPYC).", "r²SCAN single point, 2 runs (5 atoms): 6 s (80 k-points) and 10 s (288 k-points) on 4 vCPUs.", "r²SCAN single point with band energies, 3 runs (5 atoms, 80 k-points): from 7 s (bands at 10 k-points) to 14 s (bands at 102 k-points) on 4 vCPUs, summing to 31 s.", "r²SCAN+SOC single point with band energies (5 atoms, 80 k-points, with a search for the band edges over many further k-points): 12 s on 16 vCPUs (AMD EPYC).", "Together these used 11 vCPU-minutes.", "Of these, the runs added for a study of the band edges with spin–orbit coupling (methods run: r²SCAN, r²SCAN+SOC) used 6.3 vCPU-minutes.", "A calculation may also rest on runs that weren't added for it."]}}